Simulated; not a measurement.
{"property": "migration barrier of a dopant or an impurity", "host": "SiGe", "host_structure": "ordered zinc-blende", "guest": "Ta", "defect": "interstitial Ta", "charge": 0, "unpaired_electrons": 1, "choice_of_charge": "A rough first look in r²SCAN tried the charges +2, +1 and 0. This one was taken as the lowest of those over part of the gap. It needn't be the stable one at a given Fermi level.", "definition": "The highest point of the lowest path that was found on which the guest can travel without end in at least one direction, counted from the defect's lowest form (a form is a relaxed local minimum), at a fixed charge and spin. As for diffusion in equilibrium, the path needn't pass through that form, though a guest that starts there has to get out of it first. The guest may take a host atom's site while that atom stays beside it (within 3.3 Å for the lowest form, unless the path has a lower one, and about 4.7 Å on the way, or 0.3 Å more in the larger cell). It leaves out the energy to form the defect, and any trapping at others.", "method": "Plane-wave PAW DFT in our DFT code, on the host's r²SCAN lattice, with the supercell fixed and all atoms free. Forms were relaxed from many starts and joined by climbing-image elastic bands, in r²SCAN at 420 eV, in 64 sites with 2×2×2 k-points. The search then went on from its low forms and hops in 216 sites with one mean-value k-point. In all it took 136 relaxations and 75 bands in r²SCAN. r²SCAN's barrier is from single points on the deciding structures, at 520 eV with 2×2×2 k-points. HSE06's adds to each of those the change from r²SCAN to HSE06 in the 64-site cell, where both relaxed the forms and the bands. HSE06 had no search of its own. The number of unpaired electrons was held, and a path on which it changes could be lower. There is no zero-point, thermal, spin–orbit or added dispersion term.", "known_errors": "Against measured barriers of interstitials, r²SCAN missed 13 in covalent semiconductors, mostly silicon, by 0.11 eV on average (at worst 0.75 too low); 5 of H, Li and He in TiO₂, SnO₂ and In₂O₃ by 0.42 eV on average (at worst 1.15 too low); and 10 loosely measured ones, most in nitrides, by 0.43 eV on average (at worst 1.15 too low). HSE06 did about as well. None was of a halogen or in HfO₂, ZrO₂ or Al₂O₃, and a measured barrier can include trapping or be along a harder direction. The search can miss a lower form or path. A second one, with other random starts and twice the effort, moved 3 of 97 barriers by over 0.1 eV. VASP, on the same structures, came within 0.02 eV of 18 r²SCAN barriers of closed-shell defects in hosts with a gap, on average, and 0.11 at worst.", "doubts": ["Some of these results are doubtful; see the notes after them."], "migration_barrier_eV": {"r2SCAN": 2.21, "HSE06": 2.26}, "r2SCAN_barrier_is_for_travel": "in all three dimensions", "directions": {"about": "These are r²SCAN's as relaxed, and those by extent count from form A. Directions and planes are in the conventional cell, and stand for their equivalents, which together may span more dimensions than one path does. All but the lowest had a lighter search, and so are upper bounds.", "r2SCAN_barriers_by_extent_of_travel_eV": {"in all three dimensions": 2.2}}, "path": {"about": "Structures and energies here are r²SCAN's as relaxed, before the final single points, and energies count from form A. A letter stands for all of a form's copies by symmetry, and a hop may be taken either way. Up to five of the lowest forms are listed, with those on the path. Other atoms than those named may lie well off their sites.", "forms": {"A": {"r2SCAN_energy_eV": 0.0, "is": "Ta between the sites. Nearest to the guest are 4 Si at 2.45 to 2.54 Å and 6 Ge at 2.80 to 2.89 Å."}, "B": {"r2SCAN_energy_eV": 0.55, "is": "Ta between the sites. Nearest to the guest are 4 Ge at 2.51 to 2.64 Å and 6 Si at 2.76 to 2.86 Å."}, "C": {"r2SCAN_energy_eV": 1.95, "is": "Ta on a site of Ge, with a displaced Ge atom 2.6 Å from it. Nearest to the guest are 4 Si at 2.49 to 2.53 Å and 1 Ge at 2.56 Å."}, "D": {"r2SCAN_energy_eV": 2.1, "is": "Ta 0.4 Å from a site of Ge, with a displaced Ge atom 2.4 Å from it. Nearest to the guest are 1 Ge at 2.41 Å and 4 Si at 2.46 to 2.53 Å."}, "E": {"r2SCAN_energy_eV": 2.12, "is": "Ta on a site of Ge, with a displaced Ge atom 2.4 Å from it. Nearest to the guest are 1 Ge at 2.40 Å and 4 Si at 2.50 to 2.53 Å."}}, "hops": [{"hop": 1, "between": ["A", "B"], "largest_moves": "Ta by 2.4 Å", "r2SCAN_energies_along_it_eV": [0.0, 0.13, 1.18, 2.2, 1.95, 0.92, 0.56], "is_the_highest": true, "its_moments_or_occupations_change_on_the_way": true}], "a_sequence_of_hops_that_repeats": [1, 1], "at_the_highest_saddle": "Nearest to the guest are 3 Si at 2.49 to 2.52 Å and 3 Ge at 2.53 to 2.57 Å."}, "other_spins_with_energies_over_this_lowest_form": [{"unpaired_electrons": 3, "lowest_form_eV": {"r2SCAN": 0.48, "HSE06": 0.52}, "top_of_its_path_eV": {"r2SCAN": 2.05, "HSE06": 2.01}}], "r2SCAN_as_relaxed_by_sites_in_the_supercell_eV": {"64": 2.26, "216": 2.2, "64, for the larger cell's form and saddle": 2.26}, "structures": {"about": "The cells are the host's r²SCAN ones. The atoms are those within 4.5 Å of the guest, in Å from it, as r²SCAN relaxed them. The saddle needn't lie beside the lowest form.", "space_group": "F-43m (216)", "conventional_cell_ang": [[5.545, 0.0, 0.0], [0.0, 5.545, 0.0], [0.0, 0.0, 5.545]], "supercell_ang": [[0.0, 0.0, 16.635], [16.635, 0.0, 0.0], [0.0, 16.635, 0.0]], "lowest_form": ["Ta 0.00 0.00 0.00", "Si -1.44 -1.38 1.43", "Si -1.45 1.44 -1.38", "Si 1.37 1.46 1.46", "Si 1.45 -1.48 -1.47", "Ge 2.80 -0.03 -0.02", "Ge 0.02 -0.04 -2.82", "Ge 0.02 -2.83 -0.03", "Ge 0.00 0.01 2.88", "Ge -0.01 2.88 0.02", "Ge -2.89 0.00 0.01"], "highest_saddle": ["Ta 0.00 0.00 0.00", "Si -0.79 0.94 -2.17", "Si 2.17 0.94 0.78", "Si -0.86 -2.21 0.85", "Ge 0.50 -0.62 2.40", "Ge -2.40 -0.63 -0.50", "Ge 0.59 2.44 -0.59", "Si 1.87 -1.90 -1.87", "Ge 0.57 -0.56 -3.41", "Ge 3.41 -0.56 -0.57", "Ge 0.57 -3.47 -0.57", "Ge -2.21 2.21 2.21", "Si -0.85 3.67 0.85", "Si -3.67 0.84 0.88", "Si -0.88 0.84 3.68"]}, "notes_on_the_results": {"doubts": ["If the spin changes on the way, to 3 unpaired electrons, the barrier in r²SCAN could be as low as 2.05 eV. The crossing between the spins wasn't calculated.", "If the spin changes on the way, to 3 unpaired electrons, the barrier in HSE06 could be as low as 2.01 eV. The crossing between the spins wasn't calculated."]}, "warnings_in_any_run_including_those_set_aside": {"cutoff_below_recommended": "The cutoff of 420 eV is below the recommended 500 eV.", "lost_moment": "At image 2: An atom or the cell lost its initial magnetic moment.", "changed_orbitals": "An atom's p, d or f electrons moved to other orbitals or atoms between two SCF runs.", "changed_spin": "The magnetic moment of an atom or the cell changed by 0.2 Bohr magnetons between two SCF runs.", "neb_electronic_states": "The barrier may be based on energies from two different electronic states.", "neb_end_point": "The first end point has a residual force of 0.108 eV/Å, so the barrier from this end point is underestimated."}, "run_times": ["a first look at one charge, with several r²SCAN relaxations side by side, in our DFT code (65 atoms): 2,263 s on 16 vCPUs (AMD EPYC).", "a stretch of the search, which is many r²SCAN relaxations and elastic bands, in our DFT code, 11 runs (65 atoms): 4,041 to 8,640 s each on 16 vCPUs (AMD EPYC).", "r²SCAN single point, in our DFT code, 7 runs (65 atoms): 34 to 95 s each on 16 vCPUs (AMD EPYC).", "a stretch of the search, which is many r²SCAN relaxations and elastic bands, in our DFT code, 5 runs (217 atoms): 1,348 to 8,566 s each on 32 vCPUs (AMD EPYC).", "r²SCAN single point, at the higher cutoff and on the finer mesh, in our DFT code, 8 runs (217 atoms): 461 to 792 s each on 16 vCPUs (AMD EPYC).", "r²SCAN single point, at the higher cutoff and on the finer mesh, in our DFT code, 6 runs (217 atoms): 405 to 536 s each on 32 vCPUs (AMD EPYC, Intel Xeon).", "relaxations in r²SCAN and then in HSE06, in our DFT code, 2 runs (65 atoms): 397 to 651 s each on 16 vCPUs (AMD EPYC).", "elastic bands in r²SCAN and then in HSE06, with their ends' relaxations, in our DFT code, 9 runs (65 atoms): 1,549 to 5,803 s each on 32 vCPUs (AMD EPYC, Intel Xeon).", "HSE06 single point, in our DFT code, 2 runs (65 atoms): 347 to 519 s each on 16 vCPUs (AMD EPYC)."]}